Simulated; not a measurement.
{"formula": "RbHfF5", "space_group": "Cmce", "property": "band gap", "method": {"name": "HSE06, without phonons or spin–orbit coupling, but for the values that name the coupling", "program": "dft"}, "notes": ["HSE06's band edges were sought on its k-mesh, at points where the ground state's bands lie at or near their edges, and where its own levels pointed to a narrower gap. So a place that symmetry doesn't fix is usually taken from those bands, and is only rough.", "The change that spin–orbit coupling makes to the gap is from HSE06 made self-consistent with it.", "Coordinates of k are in the reciprocal axes of the conventional cell."], "structure": {"cell": {"a": 13.326, "b": 7.921, "c": 7.917}, "sites": [["Rb", "8d", 0.2033, 0, 0], ["Hf", "8f", 0, 0.1621, 0.3385], ["F", "8d", 0.4121, 0, 0], ["F", "8f", 0, 0.063, 0.7907], ["F", "8f", 0, 0.2096, 0.0643], ["F", "16g", 0.1443, 0.2142, 0.2895]], "relaxed_in": "r²SCAN", "starting_structure": "a measured one from the Crystallography Open Database"}, "values": {"band_gap_eV": 9.11, "gap_type": "indirect, but nearly direct", "valence_top_at": "near k = (1, 0.26, 0)", "conduction_bottom_at": "zone-boundary point k = (1, 0, 0)", "least_direct_gap_eV": 9.14, "least_direct_gap_at": "zone-boundary point k = (1, 0, 0)", "band_gap_with_spin_orbit_eV": 9.09, "least_direct_gap_with_spin_orbit_eV": 9.11}, "ground_state": {"method": "r²SCAN", "program": "dft", "energy_above_hull_meV_per_atom": 0, "band_gap_eV": 7.53, "band_gap_with_spin_orbit_eV": 7.5, "magnetic_order": "none"}, "notes_on_the_results": {"notes": ["At their nearest, the two edges' k-points lie 0.20 Å⁻¹ apart.", "The remaining notes are on the crystal's structure and ground state.", "The crystal's relaxation began in space group P2_1/c with 28 atoms in the primitive cell, and ended within 0.03 Å of the higher symmetry of space group Cmce."], "on_the_method": {"known_error": "In our tests on 19 halides to which it gave over 6 eV, HSE06 was 2 eV narrower than the measured gap on average."}}, "run_times": {"this_property": ["HSE06 single point with band energies, 2 runs (28 atoms, 20 k-points): 37 s (bands at 2 k-points) and 38 s (bands at 8 k-points) on 16 vCPUs (AMD EPYC).", "HSE06+SOC single point with band energies (28 atoms, 20 k-points, bands at 2 k-points): 2.5 min on 32 vCPUs (AMD EPYC).", "Together these used 1.7 vCPU-hours."]}}